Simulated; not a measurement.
{"formula": "CuB2O4", "space_group": "I-42d", "property": "orbital make-up of the electronic states", "method": {"name": "r²SCAN, with Löwdin's projections of the states", "program": "our DFT code", "known_error": "In our tests on 61 crystals, our DFT code and VASP agreed within 0.05 eV on a centre and 1 point on a share nine times in ten, but another choice of orbitals often changes a share by 10 to 60% of itself, and typically moves a centre by 0.1 eV, or by 0.3 for an early metal's d and 0.7 for a metal's p."}, "notes": ["Our DFT code projects the states on free atoms' orbitals, made orthogonal by Löwdin's method, and our own script averages over energy, so counts and shares are approximate.", "A shell's centre is the mean energy of the middle 80% of its filled states, over all its element's atoms, and its marks are the means around their 10% and 90% points. Its count includes its share of the bonds, so a formally empty shell has one too.", "What a shell has below the lowest energy that is counted, as in the 2s bands of N, O and F, is left out, so its count can be short.", "Energies are from the valence-band top, and states are counted down to −12 eV. A shell may have gaps between its marks, so its centre is a mean and needn't be a level. Weight in a distant band can pull a mark far out, and the centre too.", "The shares of the highest filled and the lowest empty state are means over any states that are degenerate with them. Those within 0.3 eV can differ, since a flatter band nearby can outweigh that state.", "The rest of the states lies in shells that aren't named, such as most elements' outer s, or in no orbital, as between the atoms. Most metals' empty p shells aren't projected on, so their neighbours' counts and shares take in part of that weight.", "The remaining notes are on the crystal's structure and ground state.", "r²SCAN can choose the wrong magnetic order, or give one to a crystal that really has none."], "caution": "The crystal's structure or ground state is in some doubt; see the notes after the results.", "values": {"filled_shells": {"Cu 3d": {"electrons_per_atom": 9.2, "centre_eV": -2.12, "lower_mark_eV": -4.5, "upper_mark_eV": -0.9}, "B 2p": {"electrons_per_atom": 1.0, "centre_eV": -6.4, "lower_mark_eV": -8.6, "upper_mark_eV": -3.2}, "O 2p": {"electrons_per_atom": 5.0, "centre_eV": -4.2, "lower_mark_eV": -8.3, "upper_mark_eV": -1.0}}, "shares_within_0.3_eV_of_the_valence_band_top_percent": {"O 2p": 59, "Cu 3d": 34, "B 2p": 1, "the rest": 5}, "shares_within_0.3_eV_of_the_conduction_band_bottom_percent": {"Cu 3d": 64, "O 2p": 31, "B 2p": 1, "the rest": 5}, "shares_of_the_highest_filled_state_percent": {"O 2p": 65, "Cu 3d": 31, "the rest": 4}, "shares_of_the_lowest_empty_state_percent": {"Cu 3d": 64, "O 2p": 29, "B 2p": 1, "the rest": 5}, "other_spins_edge_below_the_valence_band_top_eV": 0.34, "other_spins_edge_above_the_conduction_band_bottom_eV": 0.01, "top_and_bottom_have_opposite_spins": false}, "structure": {"cell": {"a": 11.483, "c": 5.626}, "sites": [["Cu", "4a", 0, 0, 0], ["Cu", "8d", 0.4182, 0.25, 0.125], ["B", "8d", 0.9995, 0.25, 0.125], ["B", "16e", 0.1477, 0.6851, 0.4473], ["O", "8d", 0.2528, 0.25, 0.125], ["O", "8d", 0.5837, 0.25, 0.125], ["O", "16e", 0.0697, 0.6588, 0.2448], ["O", "16e", 0.074, 0.1879, 0.2979]], "relaxed_in": "r²SCAN", "starting_structure": "a measured one from the Crystallography Open Database"}, "ground_state": {"method": "r²SCAN", "program": "our DFT code", "energy_above_hull_meV_per_atom": 0, "magnetic_order": "ferrimagnetic", "kind_of_order_is_decided_in_this_method": false}, "notes_on_the_results": {"notes": ["The remaining notes are on the crystal's structure and ground state.", "The magnetic order is undecided, since the lowest states are too close to rank with confidence.", "The gap depends on the order: in r²SCAN and on the same k-points, another state, with opposed spins and no net moment, has a gap that is 0.13 eV wider.", "Without a U, the gap in r²SCAN of a compound with moments on an open d shell can be several times too narrow."]}, "run_times": {"this_property": ["Our DFT code, r²SCAN single point with density of states (42 atoms, 5×5×5 k-mesh, 11×11×11 k-mesh for the density of states, spin-polarised): 6.3 min on 16 vCPUs (AMD EPYC)."]}}